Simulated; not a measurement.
{"formula": "MgGaAlSe4", "space_group": "I-4", "property": "electronic permittivity and Born charges", "method": {"name": "HSE06 perturbation theory, with the ions held, on the structure from r²SCAN+rVV10", "program": "dft", "known_error": "In our tests of HSE06 on 19 crystals without moments, the electronic permittivity was typically 2% from the measured one, and at worst 35% too low."}, "notes": ["The indices and the reflectance, at normal incidence, hold well below the gap and above the vibrations, and the polarisability is by Clausius and Mossotti's relation. A single permittivity is a mean over directions, and the single index and the reflectance follow from the mean electronic permittivity. The principal indices are listed lowest first, and the birefringence is their spread.", "Tensors have x along a and y in the plane of a and b, and a Born tensor is that of the atom at its site's listed position, with a row for each direction of the field.", "The structure's stability wasn't tested in HSE06.", "The remaining notes are on the crystal's structure and ground state.", "The gap in r²SCAN+rVV10 is typically 20 to 30% too narrow, by our tests."], "structure": {"cell": {"a": 5.734, "c": 10.713}, "sites": [["Mg", "2a", 0, 0, 0], ["Ga", "2c", 0, 0.5, 0.25], ["Al", "2b", 0, 0, 0.5], ["Se", "8g", 0.2318, 0.2414, 0.6338]], "relaxed_in": "r²SCAN+rVV10", "starting_structure": "a calculated one from the Open Quantum Materials Database"}, "values": {"electronic_permittivity": 5.33, "refractive_index": 2.31, "principal_refractive_indices": [2.292, 2.292, 2.339], "birefringence": 0.047, "reflectance_below_the_gap": 0.156, "electronic_polarisability_Å3_per_formula_unit": 24.8, "electronic_permittivity_tensor": [[5.25, 0, 0], [0, 5.25, 0], [0, 0, 5.47]], "born_charges_e": [{"site": "Mg", "mean": 2.02, "tensor": [[2.11, -0.35, 0], [0.35, 2.11, 0], [0, 0, 1.84]]}, {"site": "Ga", "mean": 2.56, "tensor": [[2.44, -0.28, 0], [0.28, 2.44, 0], [0, 0, 2.79]]}, {"site": "Al", "mean": 2.5, "tensor": [[2.41, 0.69, 0], [-0.69, 2.41, 0], [0, 0, 2.67]]}, {"site": "Se", "mean": -1.77, "tensor": [[-1.9, -0.3, -0.57], [-0.27, -1.59, 0.29], [-0.5, 0.23, -1.83]]}]}, "ground_state": {"method": "r²SCAN+rVV10", "program": "dft", "energy_above_hull_meV_per_atom": 1, "magnetic_order": "none"}, "run_times": {"this_property": ["HSE06 single point (7 atoms, 3×3×3 k-mesh): 15 s on 16 vCPUs (Intel Xeon).", "HSE06 DFPT permittivity and Born charges with their ground state (7 atoms, 3×3×3 k-mesh, further k-points of its own for the field's response): 75 s on 16 vCPUs (Intel Xeon).", "Together these used 24 vCPU-minutes."]}}